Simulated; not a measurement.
{"formula": "Al2SbAs", "space_group": "I-42d", "property": "Raman spectrum", "method": {"name": "harmonic modes at Γ, from force constants by displacements in r²SCAN+rVV10, and Born charges and Raman tensors by perturbation theory in r²SCAN, with Placzek's formula for a powder's areas at 532 nm and 300 K, off resonance", "program": "The DFT code, with our own scripts for the modes, their symmetries and their areas", "known_error": "In our tests on 40 insulators, half of 110 measured Raman lines were met within 1.4%, and nine in ten within 7%; the line of largest area was the one that is measured strongest in 8 of 10 crystals (whose spectra we took from memory), and no efficiency was set against a measured one."}, "notes": ["Strongest means of largest area. Widths aren't calculated, and a narrow line may stand taller.", "Only a few kinds of bond are examined in naming a mode's motion, so it may also stretch others.", "Polar modes are given at their transverse frequencies, with only the Raman area that is scattered within about 15 cm⁻¹ of those. Their longitudinal and oblique waves scatter at other frequencies, and are left out of the lines, the total and the shares.", "The values leave out spin–orbit coupling.", "The remaining notes are on the crystal's structure and ground state.", "The gap in r²SCAN+rVV10 is typically 20 to 30% too narrow, by our tests.", "With spin–orbit coupling a gap in r²SCAN+rVV10 is usually too narrow, so it needn't be nearer the real one than the gap without."], "caution": "Some of these results are doubtful; see the notes after them.", "values": {"lines_allowed_by_symmetry": 13, "strongest_line_cm-1": 318, "strongest_line_percent_of_area": 40, "strongest_line_efficiency_1e-9_per_cm_per_sr": 1000, "total_efficiency_1e-9_per_cm_per_sr": 2600, "lines": [{"frequency_cm-1": 82, "symmetry": "E", "area_percent_of_strongest": 2, "kinetic_energy_and_motion": "Sb 64%, Al 20%, As 16%"}, {"frequency_cm-1": 110, "symmetry": "B1", "area_percent_of_strongest": 7, "kinetic_energy_and_motion": "Sb 72%, As 15%"}, {"frequency_cm-1": 114, "symmetry": "E", "area_percent_of_strongest": 21, "kinetic_energy_and_motion": "As 49%, Al 27%, Sb 24%"}, {"frequency_cm-1": 115, "symmetry": "B2", "area_percent_of_strongest": "<1", "kinetic_energy_and_motion": "As 45%, Sb 37%, Al 18%"}, {"frequency_cm-1": 171, "symmetry": "E", "area_percent_of_strongest": 2, "kinetic_energy_and_motion": "As 62%, Sb 36%"}, {"frequency_cm-1": 193, "symmetry": "B1", "area_percent_of_strongest": "<1", "kinetic_energy_and_motion": "As 73%, Sb 23%"}, {"frequency_cm-1": 299, "symmetry": "E", "area_percent_of_strongest": 16, "kinetic_energy_and_motion": "Al 80%, Sb 19%"}, {"frequency_cm-1": 315, "symmetry": "B2", "area_percent_of_strongest": 21, "kinetic_energy_and_motion": "Al 86%"}, {"frequency_cm-1": 318, "symmetry": "A1", "area_percent_of_strongest": 100, "kinetic_energy_and_motion": "Al 100%"}, {"frequency_cm-1": 320, "symmetry": "E", "area_percent_of_strongest": 19, "kinetic_energy_and_motion": "Al 75%, As 19%; stretches Al–As"}, {"frequency_cm-1": 323, "symmetry": "B1", "area_percent_of_strongest": 6, "kinetic_energy_and_motion": "Al 82%; stretches Al–As"}, {"frequency_cm-1": 342, "symmetry": "E", "area_percent_of_strongest": 38, "kinetic_energy_and_motion": "Al 74%, As 22%; stretches Al–As"}, {"frequency_cm-1": 346, "symmetry": "B2", "area_percent_of_strongest": 18, "kinetic_energy_and_motion": "Al 74%, As 25%; stretches Al–As"}], "optical_modes_by_where_symmetry_allows_them": {"Raman": "A1 + 3B1", "Raman and infrared": "3B2 + 6E", "neither Raman nor infrared": "2A2"}, "mean_electronic_permittivity": 9.37}, "structure": {"cell": {"a": 5.914, "c": 11.784}, "sites": [["Al", "8d", 0.2763, 0.25, 0.125], ["Sb", "4a", 0, 0, 0], ["As", "4b", 0, 0, 0.5]], "relaxed_in": "r²SCAN+rVV10", "starting_structure": "a calculated one from the Alexandria database"}, "ground_state": {"method": "r²SCAN+rVV10", "program": "dft", "energy_above_hull_meV_per_atom": 18, "magnetic_order": "none"}, "notes_on_the_results": {"notes": ["In the vibration at 318 cm⁻¹, with the largest move of an atom taken as 0.1 Å, the first-order changes of length include +0.05 Å for Al–As (2.47 Å long) and −0.06 Å for Al–Sb (2.65 Å long).", "With a least direct gap of only 1.52 eV in r²SCAN+rVV10, the Raman strengths are rough, and in our test a gap of 1.2 eV gave ZnO the wrong strongest line. They grow fast as a gap narrows, so any error in the gap shows in them, and a laser of 2.33 eV that is near the real gap, or above it, gives other strengths, by resonance.", "A separate calculation of its harmonic spectrum, by frozen waves, found no imaginary mode at its own wavevectors."]}, "run_times": {"this_property": ["r²SCAN+rVV10 finite-difference Γ-point phonons with their ground state (8 atoms, 75 k-points): 26 s on 16 vCPUs (AMD EPYC).", "r²SCAN DFPT permittivity and Born charges with their ground state (8 atoms, 75 k-points, 7×7×7 k-mesh for the density and further k-points of its own for the field's response): 73 s on 4 vCPUs (AMD EPYC).", "r²SCAN DFPT Raman tensors and χ⁽²⁾ with their ground state (8 atoms, 4×4×4 k-mesh, 9×9×9 k-mesh for the density and further k-points of its own for the field's response): 2.5 min on 16 vCPUs (AMD EPYC).", "Together these used 52 vCPU-minutes."]}}